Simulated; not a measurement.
{"formula": "SrAl2S4", "space_group": "Cccm", "property": "Seebeck coefficient against doping and temperature", "of": {"carriers": "holes"}, "method": {"name": "Boltzmann equation at a constant relaxation time, on r²SCAN's bands with spin–orbit coupling", "program": "The DFT code and BoltzTraP2 26.3.1", "known_error": "In our only tests with gaps over 1 eV in r²SCAN, on three oxides and TiCoSb, whose gaps reach 2.2 eV, it fell short of all 14 measured coefficients, typically by a third. Our checks add no k-points between the lines that a note describes, so a value can occasionally be off by several times what they show, above all where many bands cross near an edge, as in a supercell."}, "notes": ["Each mass is that of one parabolic band with as many holes and the same conductivity or Seebeck coefficient.", "The values without an axis are for grains of all orientations side by side.", "While one sign of carrier conducts, the coefficient depends on how the relaxation time changes with energy, and not on its length. The second set of values has scattering in proportion to the density of states, which in doped crystals missed measurements by more, nearly always falling short, and sometimes had the wrong sign.", "The highest power factor is sought among the dopings of 10¹⁷ to 10²¹ per cm³ that give the coefficient the carriers' own sign, and leave the Fermi level within 0.5 eV of the gap.", "Doping only moves the Fermi level in the static crystal's bands, which is crude at 10²¹ per cm³. Phonon drag and polarons are left out, and whether the crystal can be so doped or so heated isn't calculated.", "The remaining notes are on the crystal's structure and ground state.", "A real form can lie above another if it is made at high pressure or temperature. DFT can also misrank two forms, as r²SCAN puts rutile above anatase, and hcp Co above bcc.", "The gap in r²SCAN is typically 20 to 30% too narrow, by our tests."], "caution": "The crystal's structure or ground state is in some doubt; see the notes after the results.", "structure": {"cell": {"a": 5.936, "b": 10.555, "c": 10.584}, "sites": [["Sr", "4a", 0, 0, 0.25], ["Al", "8l", 0.001, 0.2606, 0], ["S", "8k", 0.25, 0.25, 0.1614], ["S", "8l", 0.2337, 0.911, 0]], "relaxed_in": "r²SCAN", "starting_structure": "a calculated one from the Materials Project"}, "values": {"net_doping_per_cm3": [1e+18, 1e+19, 1e+20, 1e+21], "seebeck_coefficient_microvolt_per_K": {"300 K": [647, 449, 256, 90], "600 K": [729, 531, 333, 145], "900 K": [770, 571, 373, 179]}, "seebeck_coefficient_with_scattering_by_density_of_states_microvolt_per_K": {"300 K": [584, 387, 201, 62], "600 K": [682, 484, 288, 109], "900 K": [728, 530, 332, 141]}, "seebeck_coefficient_by_axis_microvolt_per_K": {"a": {"300 K": [654, 457, 264, 98], "600 K": [744, 546, 349, 163], "900 K": [790, 592, 394, 201]}, "b": {"300 K": [623, 425, 232, 74], "600 K": [707, 508, 312, 128], "900 K": [750, 551, 354, 161]}, "c": {"300 K": [710, 511, 309, 104], "600 K": [754, 555, 356, 154], "900 K": [779, 581, 382, 181]}}, "conductivity_over_relaxation_time_1e18_per_ohm_m_s": {"300 K": [0.025, 0.25, 2.5, 21], "600 K": [0.021, 0.21, 2.1, 18], "900 K": [0.017, 0.17, 1.7, 16]}, "conductivity_over_relaxation_time_by_axis_1e18_per_ohm_m_s": {"a": {"300 K": [0.017, 0.17, 1.7, 15], "600 K": [0.015, 0.15, 1.5, 14], "900 K": [0.014, 0.14, 1.4, 13]}, "b": {"300 K": [0.043, 0.43, 4.1, 28], "600 K": [0.03, 0.3, 2.9, 23], "900 K": [0.022, 0.22, 2.2, 19]}, "c": {"300 K": [0.015, 0.15, 1.6, 20], "600 K": [0.017, 0.17, 1.8, 18], "900 K": [0.016, 0.16, 1.6, 15]}}, "fermi_level_below_the_valence_band_top_eV": {"300 K": [-0.13, -0.07, 0.0, 0.1], "600 K": [-0.32, -0.2, -0.08, 0.07], "900 K": [-0.53, -0.35, -0.17, 0.03]}, "conductivity_mass_in_electron_masses": {"300 K": [1.1, 1.1, 1.1, 1.3], "600 K": [1.4, 1.4, 1.4, 1.5], "900 K": [1.6, 1.6, 1.6, 1.8]}, "seebeck_mass_in_electron_masses": {"300 K": [3.3, 3.3, 3.3, 3.2], "600 K": [3.1, 3.1, 3.1, 2.9], "900 K": [2.8, 2.8, 2.8, 2.7]}, "highest_power_factor_over_relaxation_time_1e10_W_per_m_K2_s": {"300 K": 21, "600 K": 40, "900 K": 50}, "doping_at_that_power_factor_per_cm3": {"300 K": 4e+20, "600 K": 7e+20, "900 K": 1e+21}, "seebeck_coefficient_at_that_power_factor_microvolt_per_K": {"300 K": 156, "600 K": 172, "900 K": 182}, "gap_of_these_bands_eV": 4.36}, "ground_state": {"method": "r²SCAN", "program": "dft", "energy_above_hull_meV_per_atom": 9, "magnetic_order": "none"}, "notes_on_the_results": {"notes": ["The bands have a gap of 4.36 eV, against a gap of 4.36 eV without spin–orbit coupling.", "Within 0.3 eV of their top, the valence bands have maxima at the zone-boundary point k = (0, 0, 0.5) (one valley, shared by 2 bands), at a point near k = (0, 0.47, 0) (2 valleys, 0.03 eV lower), at the zone-boundary point k = (0, 1, 0) (one valley, 0.08 eV lower) and at Γ (one valley, 0.08 eV lower). Here k is in the reciprocal axes of the conventional cell. Valleys with a barrier of under 15 meV between them count as one. Where two bands cross, the interpolation can make the crossing look like a valley.", "The sums count the calculated bands' states within 1.2 eV of the band edges, with BoltzTraP2's limit on the Fermi function's argument (fd._FD_XMAX) set to 60. For the second set, our script finds the mean squared velocity at each energy in bins of 0.005 meV, on up to eight randomly shifted k-meshes.", "BoltzTraP2 interpolated the bands from 489 k-points that symmetry leaves distinct, and misses further points near the edges by about 1 meV. The crystal's lattice planes lie up to 10.6 Å apart, so each k-point near a band edge was put on a line of 12 across the zone, at right angles to those planes. As a check, the sums were repeated with lines of half as many, and with a Fourier series that is smoother from one line to the next, each time with other random shifts. That changes the given tables of Seebeck coefficients and conductivities by 1% or less, with a coefficient's size taken as at least 86 μV/K and at most 500.", "The remaining notes are on the crystal's structure and ground state.", "The crystal lies 9 meV per atom above another structure of this formula, one from the Materials Project in space group Fddd."]}, "run_times": {"this_property": ["r²SCAN+SOC single point with band energies, 3 runs (14 atoms, 32 k-points): from 14 s (bands at 28 k-points) to 36 s (bands at 101 k-points) on 16 vCPUs (AMD EPYC), summing to 83 s.", "r²SCAN+SOC single point with band energies, 2 runs (14 atoms, 32 k-points, bands at 148 k-points): 36 to 44 s each on 16 vCPUs (Intel Xeon).", "BoltzTraP2, band interpolation and Boltzmann transport, 3 runs (14 atoms, 18 bands): from 15 s (408 irreducible k-points) to 17 s (489 irreducible k-points) on 4 vCPUs (AMD EPYC), summing to 48 s.", "BoltzTraP2, band interpolation and search for valleys (14 atoms, 18 bands, 199 irreducible k-points): 2 s on 4 vCPUs (AMD EPYC).", "Together these used 47 vCPU-minutes."]}}